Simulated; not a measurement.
{"formula": "V6MnAl", "space_group": "Amm2", "property": "magnetocrystalline anisotropy and orbital moments", "method": {"name": "r²SCAN with spin–orbit coupling, in the projected form, by second variation, summed by tetrahedra, without the spins' canting", "program": "dft", "known_error": "On 20 ferromagnetic metals in our tests, given their measured structures and orders, it had the measured easy direction for 16 and the anisotropy constant within a factor of two for 10, but another order can reverse its sign. r²SCAN has no unique form for spins that can tilt. On 60 random magnets with small cells, in the DFT code but with smearing, older PAW data and coarser k-meshes, the spin–orbit part in its multicollinear form, which we trust less, differed from the projected form's by a median of 21%, and had the other sign for 6."}, "notes": ["The anisotropy is for 0 K, and includes the dipolar energy. We haven't tested the orbital moments against measurements.", "The remaining notes are on the crystal's structure and ground state.", "r²SCAN can give a metal moments that are too large, or that the real one lacks, and can choose the wrong order."], "structure": {"cell": {"a": 4.155, "b": 5.974, "c": 8.516}, "sites": [["V", "2a", 0, 0, 0], ["V", "2b", 0.5, 0, 0.259], ["V", "4d", 0, 0.2322, 0.2576], ["V", "4e", 0.5, 0.247, 0.5084], ["Mn", "2a", 0, 0, 0.5172], ["Al", "2b", 0.5, 0, 0.7609]], "relaxed_in": "r²SCAN", "starting_structure": "a calculated one from the Alexandria database"}, "values": {"anisotropy_constant_MJ_per_m3": 0.058, "anisotropy_energy_meV_per_magnetic_atom": 0.0096, "easy_axis": "b", "hard_axis": "a", "direction_is_clear_of_the_k_point_error": true, "orbital_moments_μB": {"spins along b": {"V1": -0.013, "V2": -0.004, "V3": -0.007, "V4": -0.013, "Mn": 0.004}, "spins along c": {"V1": -0.01, "V2": -0.005, "V3": -0.008, "V4": -0.013, "Mn": 0.006}}}, "ground_state": {"method": "r²SCAN", "program": "dft", "energy_above_hull_meV_per_atom": 95, "magnetic_order": "ferrimagnetic"}, "notes_on_the_results": {"notes": ["In the calculated order, spins are opposed in all of the Mn–V4 pairs at 2.55 Å and in all of the V1–V4 pairs at 2.57 Å. An element's sites are numbered as they come in the structure. The real crystal's pattern can be another.", "Spin–orbit coupling is added to the collinear state by second variation. In r²SCAN the spin moments within atomic spheres are V1 0.74, V2 0.40, V3 −0.45, V4 −0.81, Mn 1.87 μB. The magnetic atoms are taken to be those of V1, V4 and Mn.", "The easiest direction is b. Spins along c cost 0.0096 meV per magnetic atom more, and along a, the hardest, 0.0276. The barrier between the first two is K = 0.058 MJ/m³, to within about 0.016 from the k-points and how they are summed.", "In meV per magnetic atom, the energy along c less that along b is made of +0.0072 from spin–orbit coupling in second variation with smearing, +0.0028 from removing the smearing and −0.0004 from the dipolar fields between the atoms (without a sample's shape). Half the change in each element's spin–orbit energy is V +0.0048, Mn +0.0024, Al +0.0000. That splits what two elements cause together equally between them, and would add up to the first part if second order were exact.", "Orbital moments are means over a site's atoms, projected on orthogonalised (Löwdin) atomic orbitals, in second variation, and positive where parallel to the atom's spin.", "The dipolar part is summed over the spin density of the run without spin–orbit coupling. It leaves out each atom's field on itself, taking an atom to be all the points that lie nearest to it. With touching spheres as the atoms, it would be −0.0005 meV per magnetic atom, in place of −0.0004.", "In its projected form, r²SCAN sees the spin density only along the direction that is being tested, so a tilt of the spins away from that direction has no exchange field. Symmetry lets the spins cant when they lie along some of these directions. The projected form leaves out the energy of that canting, which can exceed the whole anisotropy, and reverse its sign.", "The finest k-mesh has 3,528 points. The directions' energies are summed on it by tetrahedra, which have no smearing but converge more slowly with the k-mesh. The density, the spin and orbital moments and the elements' shares have a Gaussian smearing of 0.1 eV. The PAW data and the cutoff, of 528 eV, are the defaults of the DFT code."]}, "run_times": {"this_property": ["r²SCAN single point (8 atoms, 441 k-points, spin-polarised): 44 s on 4 vCPUs (Intel Xeon).", "NumPy and SciPy, dipolar sum over the spin density: 4 s on 4 vCPUs (Intel Xeon).", "r²SCAN single point with force-theorem magnetic anisotropy, continued from the converged state (8 atoms, 441 k-points, 3,528-point k-mesh for the non-self-consistent bands, spin-polarised): 6.8 min on 4 vCPUs (Intel Xeon).", "Together these used 30 vCPU-minutes."]}}